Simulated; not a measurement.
{"material": "WGe2", "space_group": "Pnma (62)", "method": "Plane-wave PAW DFT in our DFT code, on a perfect, fully ordered crystal, which may really be disordered, or stable only at another pressure or temperature. The main method, r²SCAN, relaxed it at 0 K within its space group, and searched its primitive cell for a lower electronic or magnetic state. Its Fermi surface is in r²SCAN, PBEsol, LAK (the meta-GGA of Lebeda, Aschebrock and Kümmel), HSE06 and r²SCAN with spin–orbit coupling, all from that structure and any moments, with no further search. Spin–orbit coupling is left out unless it's named. The interpolated bands were cut into sheets at a row of energies, for a thermal mean at 295 K, and Chambers's formula was summed over the electrons' semiclassical orbits on them, without magnetic breakdown. Except in any section on phonons, the scattering isn't calculated. Every state is assumed to have either the same mean free path λ or the same relaxation time, whose size then cancels from the weak-field Hall coefficient.", "definitions": "The Hall tensor R is that of E = (R B) × J, and is negative for electrons. Its mean is a third of its trace. The Hall density is 1/|eR|, from that mean, and counts the carriers only for a single round pocket. ρλ is the resistivity times an equal path, and its mean is that of the mean conductivity. The Hall mobility is the size of the mean R over the mean resistivity, so in an anisotropic metal it mixes directions. It's left out where the anisotropy is extreme, or puts it above the mobility for every choice of axes. The ballistic conductance is per area of the named plane. x lies along a, y in the plane of a and b, and z at right angles to both.", "tests": "Our tests, as shares of a Hall tensor's largest component (or of 0.5e-10 m³/C, if that is more), for assumed scattering: in the main method, finer meshes and sheets moved about 4,000 metals' tensors at 0 K by a median 0.3%, about one in 100 by over 10%, and the worst by 56%. Our own sum over the triangles stands in for the orbits where the usual sheets failed, where ρλ differs over tenfold between directions, or where the tensors at 0 and 295 K lie very far apart. In PBEsol, VASP with BoltzTraP2 repeated 131 cells of up to 8 atoms within a median 2.5% for equal paths and 5% for equal times, though a tenth were over about 20% off, and the worst 73%. The finer settings moved the mean transverse magnetoresistance at 100 T nm by a median 0.3% of itself and up to 20%, where it's over 0.001%. HSE06's k-mesh is twice as coarse as the others', and neither it nor the phonons' meshes were tested.", "lab_check": "Our Hall coefficients missed their lab check, which was fixed beforehand for equal paths. In 15 nonmagnetic compounds at room temperature, two of them silicides and none an aluminide, the main method's differed from the measured ones by a median 59%, with one sign wrong, and 5 of 14 elements' signs were wrong too. For equal times the compounds' differed by 57%, with no sign wrong. With the phonons' own scattering they differed by 39%, with no sign wrong, in the 14 that gave a value. Most of the measurements are of films or were read off figures, and three doubtful ones were left out. Other studies of three of our worst misses, which we looked for only afterwards, differ from those used by up to tenfold and lie nearer to ours, so these figures may overstate our errors up to twofold.", "doubts": ["Some of these results are doubtful; see the notes after them."], "with_the_phonons'_scattering": "Its phonons weren't calculated, so its stability is unchecked too.", "Hall_coefficient_at_295_K_for_assumed_scattering_1e-10_m3_C": {"r²SCAN": {"equal_mean_free_paths": {"field along a": 20.3, "field along b": -43.1, "field along c": -1.62, "mean": -8.14}, "equal_relaxation_times": {"field along a": -0.334, "field along b": -68.9, "field along c": -38.4, "mean": -35.9}}, "PBEsol": {"equal_mean_free_paths": {"field along a": 10.9, "field along b": -37.7, "field along c": 3.55, "mean": -7.75}, "equal_relaxation_times": {"field along a": 3.52, "field along b": -54.6, "field along c": -21.2, "mean": -24.1}}, "LAK": {"equal_mean_free_paths": {"field along a": 27.8, "field along b": -45.1, "field along c": -9.57, "mean": -8.95}, "equal_relaxation_times": {"field along a": -3.16, "field along b": -76.1, "field along c": -54.2, "mean": -44.5}}, "HSE06": {"equal_mean_free_paths": {"field along a": 36.5, "field along b": -48.2, "field along c": -19.6, "mean": -10.4}, "equal_relaxation_times": {"field along a": -2.14, "field along b": -84.6, "field along c": -73.1, "mean": -53.3}}, "r²SCAN with spin–orbit coupling": {"equal_mean_free_paths": {"field along a": 35.1, "field along b": -44.5, "field along c": 8.81, "mean": -0.181}, "equal_relaxation_times": {"field along a": 21.2, "field along b": -58.7, "field along c": -15.4, "mean": -17.6}}}, "its_mean_for_equal_paths": {"sign": "All 5 methods with a value have it negative, though they share that assumption.", "range_across_methods_1e-10_m3_C": 10.2, "as_percent_of_their_mean_size": 140.0}, "from_that_mean": {"r²SCAN": {"sign": "as of electrons", "Hall_density_1e22_per_cm3": 0.767, "Hall_density_per_atom": 0.121, "Hall_mobility_for_each_nm_of_path_cm2_V_s": 1.13}, "PBEsol": {"sign": "as of electrons", "Hall_density_1e22_per_cm3": 0.805, "Hall_density_per_atom": 0.127, "Hall_mobility_for_each_nm_of_path_cm2_V_s": 1.28}, "LAK": {"sign": "as of electrons", "Hall_density_1e22_per_cm3": 0.698, "Hall_density_per_atom": 0.11, "Hall_mobility_for_each_nm_of_path_cm2_V_s": 1.11}, "HSE06": {"sign": "as of electrons", "Hall_density_1e22_per_cm3": 0.599, "Hall_density_per_atom": 0.0941, "Hall_mobility_for_each_nm_of_path_cm2_V_s": 1.08}}, "by_band_in_r²SCAN_for_equal_paths": {"about": "The bands near the Fermi level, upwards in energy, but for those with next to no part. Two that a screw axis sticks together on a face of the zone count as one.", "bands": [{"percent_of_the_conductivity": 49.8, "part_of_the_mean_Hall_coefficient_1e-10_m3_C": 28.5}, {"percent_of_the_conductivity": 50.2, "part_of_the_mean_Hall_coefficient_1e-10_m3_C": -36.6}]}, "magnetoresistance": {"about": "The rise of the resistivity in a field, in % and to no finer than 0.001, for equal paths. It depends only on the field times the path. A mean is over fields and currents along x, y and z. These values have no lab check.", "transverse_mean": {"r²SCAN": {"100 T nm": 2.9, "1000 T nm": 86.0}, "PBEsol": {"100 T nm": 3.0, "1000 T nm": 81.0}, "LAK": {"100 T nm": 2.8, "1000 T nm": 90.0}, "HSE06": {"100 T nm": 3.0, "1000 T nm": 100.0}, "r²SCAN with spin–orbit coupling": {"100 T nm": 2.1, "1000 T nm": 77.0}}, "longitudinal_mean": {"r²SCAN": {"100 T nm": 1.1, "1000 T nm": 15.0}, "PBEsol": {"100 T nm": 1.1, "1000 T nm": 15.0}, "LAK": {"100 T nm": 1.0, "1000 T nm": 14.0}, "HSE06": {"100 T nm": 1.1, "1000 T nm": 15.0}, "r²SCAN with spin–orbit coupling": {"100 T nm": 0.55, "1000 T nm": 11.0}}, "in_r²SCAN_at_100_T_nm": {"field along x": {"current along x": 1.2, "current along y": 3.7, "current along z": 3.4}, "field along y": {"current along x": 2.3, "current along y": 0.99, "current along z": 1.7}, "field along z": {"current along x": 3.0, "current along y": 3.3, "current along z": 0.97}}}, "Fermi_surface": {"r²SCAN": {"rho_lambda_1e-16_ohm_m2": {"along a": 87.5, "along b": 56.6, "along c": 80.7, "mean": 72.3}, "mean_speed_1e5_m_s": 4.06, "ballistic_conductance_1e15_S_m2": {"(001)": 0.0947, "(100)": 0.0877, "(010)": 0.12, "(110)": 0.114, "(101)": 0.096, "(011)": 0.118, "(111)": 0.113}}, "PBEsol": {"rho_lambda_1e-16_ohm_m2": {"along a": 75.1, "along b": 46.3, "along c": 69.2, "mean": 60.8}, "mean_speed_1e5_m_s": 3.88, "ballistic_conductance_1e15_S_m2": {"(001)": 0.111, "(100)": 0.103, "(010)": 0.145, "(110)": 0.138, "(101)": 0.113, "(011)": 0.142, "(111)": 0.136}}, "LAK": {"rho_lambda_1e-16_ohm_m2": {"along a": 95.5, "along b": 65.4, "along c": 87.2, "mean": 80.6}, "mean_speed_1e5_m_s": 4.21, "ballistic_conductance_1e15_S_m2": {"(001)": 0.0865, "(100)": 0.0797, "(010)": 0.105, "(110)": 0.101, "(101)": 0.0878, "(011)": 0.104, "(111)": 0.1}}, "HSE06": {"rho_lambda_1e-16_ohm_m2": {"along a": 110.0, "along b": 81.5, "along c": 103.0, "mean": 96.6}, "mean_speed_1e5_m_s": 4.65, "ballistic_conductance_1e15_S_m2": {"(001)": 0.0731, "(100)": 0.0689, "(010)": 0.0855, "(110)": 0.0827, "(101)": 0.0744, "(011)": 0.0851, "(111)": 0.0823}}, "r²SCAN with spin–orbit coupling": {"rho_lambda_1e-16_ohm_m2": {"along a": 107.0, "along b": 67.5, "along c": 87.7, "mean": 84.4}, "mean_speed_1e5_m_s": 3.43, "ballistic_conductance_1e15_S_m2": {"(001)": 0.0838, "(100)": 0.0712, "(010)": 0.1, "(110)": 0.0958, "(101)": 0.0826, "(011)": 0.1, "(111)": 0.0962}}}, "at_0_K": {"Hall_coefficient_1e-10_m3_C": {"r²SCAN": {"equal_mean_free_paths": {"field along a": 26.1, "field along b": -42.9, "field along c": -3.27, "mean": -6.69}, "equal_relaxation_times": {"field along a": 5.16, "field along b": -70.7, "field along c": -41.4, "mean": -35.7}}, "PBEsol": {"equal_mean_free_paths": {"field along a": 12.4, "field along b": -38.4, "field along c": 10.2, "mean": -5.27}, "equal_relaxation_times": {"field along a": 5.54, "field along b": -56.0, "field along c": -21.5, "mean": -24.0}}, "LAK": {"equal_mean_free_paths": {"field along a": 32.5, "field along b": -45.2, "field along c": -13.8, "mean": -8.8}, "equal_relaxation_times": {"field along a": -1.37, "field along b": -78.5, "field along c": -58.6, "mean": -46.1}}, "HSE06": {"equal_mean_free_paths": {"field along a": 40.0, "field along b": -48.1, "field along c": -22.8, "mean": -10.3}, "equal_relaxation_times": {"field along a": 0.548, "field along b": -86.1, "field along c": -77.6, "mean": -54.4}}, "r²SCAN with spin–orbit coupling": {"equal_mean_free_paths": {"field along a": 42.8, "field along b": -41.1, "field along c": 6.43, "mean": 2.69}, "equal_relaxation_times": {"field along a": 27.2, "field along b": -58.8, "field along c": -19.2, "mean": -17.0}}}, "largest_change_of_a_component_with_finer_meshes_and_sheets_in_r²SCAN": {"equal_mean_free_paths": {"1e-10_m3_C": 0.049, "percent_of_the_largest_component": 0.1}, "equal_relaxation_times": {"1e-10_m3_C": 0.053, "percent_of_the_largest_component": 0.1}}}, "copper_calculated_likewise": {"Hall_coefficient_at_295_K_1e-10_m3_C": {"with_the_phonons'_scattering": {"r²SCAN": -0.399, "PBEsol": -0.389, "RPBE": -0.477}, "equal_mean_free_paths": {"r²SCAN": -0.357, "PBEsol": -0.358, "LAK": -0.35, "HSE06": -0.375}, "equal_relaxation_times": {"r²SCAN": -0.452, "PBEsol": -0.453, "LAK": -0.444, "HSE06": -0.472}}, "transverse_magnetoresistance_at_100_T_nm_percent": {"r²SCAN": 0.027, "PBEsol": 0.027, "LAK": 0.027, "HSE06": 0.028}}, "structure_in_r²SCAN": {"conventional_cell": {"lengths_A": [6.3787, 3.4653, 8.5386], "angles_deg": [90.0, 90.0, 90.0]}, "primitive_vectors_A": [[6.3787, 0.0, 0.0], [0.0, 3.4653, 0.0], [0.0, 0.0, 8.5386]], "fractional_sites": [["W", 0.2486, 0.25, 0.1705], ["W", 0.2514, 0.75, 0.6705], ["W", 0.7514, 0.75, 0.8295], ["W", 0.7486, 0.25, 0.3295], ["Ge", 0.0645, 0.25, 0.8686], ["Ge", 0.4355, 0.75, 0.3686], ["Ge", 0.9355, 0.75, 0.1314], ["Ge", 0.5645, 0.25, 0.6314], ["Ge", 0.1337, 0.25, 0.4598], ["Ge", 0.3663, 0.75, 0.9598], ["Ge", 0.8663, 0.75, 0.5402], ["Ge", 0.6337, 0.25, 0.0402]]}, "notes_on_the_results": {"doubts": ["For a field along at least one axis, the Hall coefficient's sign depends on the scattering.", "In r²SCAN its bands' parts of the mean Hall coefficient for equal paths nearly cancel, so unequal scattering could change even its sign."]}, "run_times": ["r²SCAN relaxation of the crystal, with a search for lower electronic states, in our DFT code (12 atoms): 190 s on 32 vCPUs (Intel Xeon).", "r²SCAN Fermi sheets at 295 K, with their orbits in a magnetic field, in our DFT code (12 atoms): 123 s on 16 vCPUs (Intel Xeon).", "r²SCAN Fermi sheets at 0 K, with their orbits in a magnetic field, in our DFT code, 2 runs (12 atoms): 20 to 98 s each on 16 vCPUs (AMD EPYC, Intel Xeon).", "PBEsol Fermi sheets at 295 K, with their orbits in a magnetic field, in our DFT code (12 atoms): 249 s on 16 vCPUs (Intel Xeon).", "PBEsol Fermi sheets at 0 K, with their orbits in a magnetic field, in our DFT code (12 atoms): 24 s on 16 vCPUs (AMD EPYC).", "LAK Fermi sheets at 295 K, with their orbits in a magnetic field, in our DFT code (12 atoms): 153 s on 16 vCPUs (Intel Xeon).", "LAK Fermi sheets at 0 K, with their orbits in a magnetic field, in our DFT code (12 atoms): 19 s on 16 vCPUs (AMD EPYC 9R45).", "HSE06 Fermi sheets at 295 K, with their orbits in a magnetic field, in our DFT code (12 atoms): 218 s on 16 vCPUs (Intel Xeon).", "HSE06 Fermi sheets at 0 K, with their orbits in a magnetic field, in our DFT code (12 atoms): 82 s on 16 vCPUs (AMD EPYC 9R45).", "r²SCAN with spin–orbit coupling Fermi sheets at 295 K, with their orbits in a magnetic field, in our DFT code (12 atoms): 304 s on 16 vCPUs (Intel Xeon).", "r²SCAN with spin–orbit coupling Fermi sheets at 0 K, with their orbits in a magnetic field, in our DFT code (12 atoms): 159 s on 16 vCPUs (Intel Xeon)."]}